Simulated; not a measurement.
{"formula": "CsBiZnF6", "space_group": "P-31c", "property": "band gap", "method": {"name": "HSE06, without phonons or spin–orbit coupling, but for the values that name the coupling", "program": "dft", "known_error": "In our tests on 56 compounds of Tl, Pb or Bi, HSE06 without spin–orbit coupling missed the measured gap by 0.5 eV on average, and was usually too wide."}, "notes": ["HSE06's band edges were sought on its k-mesh, at points where the ground state's bands lie at or near their edges, and where its own levels pointed to a narrower gap. So a place that symmetry doesn't fix is usually taken from those bands, and is only rough.", "The change that spin–orbit coupling makes to the gap is from HSE06 made self-consistent with it.", "In our tests on 16 gaps under 4 eV, HSE06 with the coupling was 0.2 eV narrower than measured on average, and it can be 1 eV narrower in an ionic crystal.", "Coordinates of k are in the reciprocal axes of the conventional cell."], "structure": {"cell": {"a": 5.858, "c": 12.643}, "sites": [["Cs", "2b", 0, 0, 0], ["Bi", "2c", "1/3", "2/3", 0.25], ["Zn", "2d", "2/3", "1/3", 0.25], ["F", "12i", 0.0285, 0.4025, 0.6578]], "relaxed_in": "r²SCAN", "starting_structure": "a calculated one from the Alexandria database"}, "values": {"band_gap_eV": 5.96, "gap_type": "indirect", "valence_top_at": "near k = (0.33, 0.33, 0.04)", "conduction_bottom_at": "Γ", "least_direct_gap_eV": 6.25, "least_direct_gap_at": "Γ", "band_gap_with_spin_orbit_eV": 5.35, "least_direct_gap_with_spin_orbit_eV": 5.48}, "ground_state": {"method": "r²SCAN", "program": "dft", "energy_above_hull_meV_per_atom": 67, "band_gap_eV": 5.04, "band_gap_with_spin_orbit_eV": 4.43, "magnetic_order": "none"}, "run_times": {"this_property": ["HSE06 single point with band energies, 2 runs (18 atoms): 26 s (12 k-points, bands at 2 k-points) and 38 s (32 k-points, bands at 1 k-point) on 16 vCPUs (Intel Xeon).", "HSE06+SOC single point with band energies (18 atoms, 12 k-points, bands at 2 k-points): 1.9 min on 32 vCPUs (Intel Xeon).", "Together these used 79 vCPU-minutes."]}}